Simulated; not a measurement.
{"formula": "Sc6P2TeSe3", "space_group": "C2/m", "property": "band gap", "method": {"name": "HSE06, without phonons or spin–orbit coupling, but for the values that name the coupling", "program": "dft", "known_error": "In our tests HSE06 closed several narrow gaps, of up to 0.3 eV, and an optical one of 0.75 eV. A zero can also be false where the real crystal has a lower symmetry."}, "notes": ["The calculation keeps the crystal's symmetry, so it could miss a gap that needs orbitals or charges to order, or atoms to pair."], "structure": {"cell": {"a": 16.937, "b": 3.864, "c": 7.822, "beta": 103.21}, "sites": [["Sc", "4i", 0.1744, 0, 0.5714], ["Sc", "4i", 0.1765, 0, 0.1191], ["Sc", "4i", 0.4871, 0, 0.7224], ["P", "4i", 0.3314, 0, 0.6612], ["Te", "2a", 0, 0, 0], ["Se", "2c", 0, 0, 0.5], ["Se", "4i", 0.3381, 0, 0.1638]], "relaxed_in": "r²SCAN", "starting_structure": "a calculated one from the Alexandria database"}, "values": {"band_gap_eV": 0.0, "band_gap_with_spin_orbit_eV": 0.0}, "ground_state": {"method": "r²SCAN", "program": "dft", "energy_above_hull_meV_per_atom": 39, "band_gap_eV": 0.0, "band_gap_with_spin_orbit_eV": 0.0, "magnetic_order": "none"}, "notes_on_the_results": {"notes": ["When HSE06 is made self-consistent with spin–orbit coupling, there is still no gap."]}, "run_times": {"this_property": ["HSE06 single point with band energies (12 atoms, 80 k-points, bands at 11 k-points): 40 s on 16 vCPUs (AMD EPYC).", "r²SCAN+SOC single point with band energies (12 atoms, 120 k-points, with a search for the band edges over many further k-points): 53 s on 16 vCPUs (AMD EPYC).", "HSE06+SOC single point with band energies (12 atoms, 80 k-points, bands at 4 k-points): 4.2 min on 32 vCPUs (AMD EPYC).", "Together these used 2.7 vCPU-hours."]}}